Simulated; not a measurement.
{"formula": "Ni4Sb3As", "space_group": "P-6m2", "property": "Mössbauer parameters", "of": {"nucleus": "121Sb"}, "method": {"name": "r²SCAN", "program": "dft", "known_error": "In our tests its isomer shifts missed 16 measured ones by 0.5 mm/s on average, and its quadrupole couplings missed 83 measured ones of various elements, three of them Sb's, by 10% in the median."}, "notes": ["The parameters are for atoms at rest. Velocities are for the γ ray of 37.13 keV. The coupling is eQVzz, for the ground level's tabulated quadrupole moment Q of −543 mb (Stone, IAEA, INDC(NDS)-0833, 2021). A site's number counts its element's sites in the structure's order.", "The isomer shift is against InSb, from the density at the nucleus by a straight line that is fitted to the measured shifts of 16 sites. In our tests that line put InSb itself at +0.47 mm/s, and not at zero. How well it ranks similar crystals hasn't been tested.", "Spin–orbit coupling is left out, which can move the gradients at and beside Sb. In our tests it moved some heavy elements' by next to nothing, and Bi's in Bi₂Se₃ by over half."], "structure": {"cell": {"a": 3.855, "c": 10.201}, "sites": [["Ni", "2g", 0, 0, 0.1273], ["Ni", "2g", 0, 0, 0.3817], ["Sb", "1c", "1/3", "2/3", 0], ["Sb", "2i", "2/3", "1/3", 0.2564], ["As", "1d", "1/3", "2/3", 0.5]], "relaxed_in": "r²SCAN", "starting_structure": "a calculated one, made by putting other elements into a structure from the Materials Project or the Crystallography Open Database and relaxing it with the learned potential PET-OMat"}, "values": {"sites": {"Sb1": {"isomer_shift_mm_per_s": 0.6, "quadrupole_coupling_mm_per_s": -3.94, "Vzz_1e21_V_per_m2": 8.99, "asymmetry": 0, "Vzz_axis": "along c"}, "Sb2": {"isomer_shift_mm_per_s": 0.54, "quadrupole_coupling_mm_per_s": -3.3, "Vzz_1e21_V_per_m2": 7.52, "asymmetry": 0, "Vzz_axis": "along c"}}, "mean_isomer_shift_mm_per_s": 0.56}, "ground_state": {"method": "r²SCAN", "program": "dft", "energy_above_hull_meV_per_atom": 29, "magnetic_order": "none"}, "notes_on_the_results": {"notes": ["By Löwdin's projections, Sb1's valence shell holds 1.71 s and 3.50 p electrons, of which the p orbital along the axis of Vzz holds 1.12 electrons, and the two across it 1.19 each on average; Sb2's valence shell holds 1.70 s and 3.45 p electrons, of which the p orbital along the axis of Vzz holds 1.11 electrons, and the two across it 1.17 each on average. These counts move charge from anions to cations, so they compare only between sites with like neighbours, and to about 0.03 electron. In our tests an imbalance of under 0.2 electron followed the gradient poorly. In a few test crystals an s electron was worth about −19 mm/s of shift, and a p electron +1."]}, "run_times": {"this_property": ["r²SCAN single point with electric field gradients (8 atoms, 3,528 k-points): 23 s on 16 vCPUs (AMD EPYC).", "r²SCAN single point with electric field gradients (8 atoms, 2,023 k-points): 38 s on 4 vCPUs (AMD EPYC).", "r²SCAN single point (8 atoms, 845 k-points): 35 s on 4 vCPUs (AMD EPYC).", "Together these used 11 vCPU-minutes."]}}